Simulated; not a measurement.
{"formula": "ScHfInGa", "space_group": "P4mm", "property": "a calculation that gave no result", "of": {"calculation": "magnetocrystalline anisotropy", "settings": {"functional": "r2SCAN", "self-consistent": false}}, "method": {"name": "magnetocrystalline anisotropy, for the crystal as relaxed in r²SCAN", "program": "dft"}, "notes": ["The remaining notes are on the crystal's structure and ground state.", "r²SCAN can give a metal moments that are too large, or that the real one lacks, and can choose the wrong order."], "caution": "The crystal's structure or ground state is in some doubt; see the notes after the results.", "structure": {"cell": {"a": 3.068, "c": 8.496}, "sites": [["Sc", "1a", 0, 0, 0], ["Hf", "1a", 0, 0, 0.4566], ["In", "1b", 0.5, 0.5, 0.7264], ["Ga", "1b", 0.5, 0.5, 0.229]], "relaxed_in": "r²SCAN", "starting_structure": "a calculated one from the Alexandria database"}, "ground_state": {"method": "r²SCAN", "program": "dft", "energy_above_hull_meV_per_atom": 108, "magnetic_order": "ferromagnetic", "kind_of_order_is_decided_in_this_method": false}, "notes_on_the_results": {"notes": ["The anisotropy is not settled, since the spins' response to spin–orbit coupling could not be solved.", "The remaining notes are on the crystal's structure and ground state.", "The magnetic order is undecided, since the lowest states are too close to rank with confidence."]}, "run_times": {"this_calculation": ["r²SCAN single point with force-theorem magnetic anisotropy, stopped by an error (4 atoms, 432 k-points, spin-polarised): 21 s on 16 vCPUs (AMD EPYC)."]}}